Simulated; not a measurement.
{"formula": "ZnC4N6", "space_group": "Pnma", "property": "phonon spectrum", "method": {"name": "harmonic phonons by finite displacements in r²SCAN+rVV10", "program": "Our DFT code for the forces and phonopy 4.13 for the interpolation, with our own scripts for the force constants and sums", "known_error": "In our tests of r²SCAN, 11 of 136 crystals with a measured structure had an imaginary mode, and in 7 crystals whose lowest mode was at 20i to 73i cm⁻¹, VASP's lay within 9 cm⁻¹ of it."}, "notes": ["The LO–TO splitting is from Born charges and ε∞ found by perturbation theory in our DFT code with r²SCAN.", "The optical frequencies at Γ are without the shift of the longitudinal modes.", "The zone's boundary is listed only where a wave doubles the cell.", "A negative frequency is an imaginary one.", "Wavevectors q are in the reciprocal axes of the conventional cell.", "The remaining notes are on the crystal's structure and ground state.", "The gap in r²SCAN+rVV10 is typically 20 to 30% too narrow, by our tests."], "caution": "Some of these results are doubtful; see the notes after them.", "values": {"has_imaginary_modes": null, "highest_frequency_cm-1": 2369, "optical_frequencies_at_gamma_cm-1": [-18, -15, -14, 19, 26, 33, 38, 43, 44, 51, 51, 52, 57, 60, 65, 65, 73, 76, 79, 80, 80, 81, 101, 103, 103, 111, 113, 120, 127, 137, 138, 150, 154, 155, 157, 160, 161, 168, 169, 178, 182, 201, 212, 220, 221, 225, 226, 230, 233, 237, 240, 244, 245, 281, 282, 284, 285, 341, 342, 343, 343, 352, 352, 352, 353, 501, 501, 503, 505, 513, 514, 514, 514, 515, 515, 517, 518, 521, 521, 527, 527, 529, 532, 532, 534, 551, 552, 555, 556, 654, 654, 655, 660, 660, 661, 662, 667, 998, 999, 1000, 1001, 1002, 1003, 1004, 1005, 1475, 1475, 1476, 1476, 1493, 1493, 1494, 1495, 2248, 2249, 2267, 2268, 2275, 2278, 2287, 2290, 2326, 2328, 2328, 2332, 2346, 2350, 2353, 2356], "highest_longitudinal_frequency_at_gamma_cm-1": 2369, "frequencies_at_zone_boundary_cm-1": {"q = (0, 1/2, 1/2)": [-15, -15, 24, 24, 31, 31, 32, 32, 40, 40, 50, 50, 53, 53, 54, 54, 66, 66, 72, 72, 79, 79, 91, 91, 101, 101, 111, 111, 132, 132, 138, 138, 155, 155, 163, 163, 166, 166, 167, 167, 168, 168, 195, 195, 195, 195, 201, 201, 224, 224, 228, 228, 233, 233, 233, 233, 288, 288, 301, 301, 336, 336, 342, 342, 353, 353, 355, 355, 504, 504, 507, 507, 514, 514, 514, 514, 515, 515, 519, 519, 522, 522, 529, 529, 529, 529, 533, 533, 550, 550, 555, 555, 653, 653, 656, 656, 661, 661, 661, 661, 993, 993, 995, 995, 1003, 1003, 1003, 1003, 1477, 1477, 1482, 1482, 1494, 1494, 1494, 1494, 2262, 2262, 2281, 2281, 2286, 2286, 2319, 2319, 2327, 2327, 2329, 2329, 2349, 2349, 2357, 2357], "q = (0, 0, 1/2)": [-14, -14, 5, 5, 8, 8, 32, 32, 42, 42, 42, 42, 44, 44, 53, 53, 59, 59, 72, 72, 76, 76, 79, 79, 90, 90, 104, 104, 111, 111, 123, 123, 137, 137, 152, 152, 155, 155, 163, 163, 174, 174, 175, 175, 207, 207, 220, 220, 228, 228, 233, 233, 239, 239, 246, 246, 281, 281, 289, 289, 342, 342, 343, 343, 352, 352, 353, 353, 501, 501, 504, 504, 514, 514, 514, 514, 515, 515, 518, 518, 521, 521, 527, 527, 532, 532, 535, 535, 552, 552, 555, 555, 654, 654, 660, 660, 661, 661, 667, 667, 998, 998, 1000, 1000, 1003, 1003, 1005, 1005, 1475, 1475, 1476, 1476, 1493, 1493, 1494, 1494, 2248, 2248, 2267, 2267, 2276, 2276, 2289, 2289, 2328, 2328, 2330, 2330, 2348, 2348, 2357, 2357], "q = (0, 1/2, 0)": [-5, -5, 16, 16, 17, 17, 36, 36, 40, 40, 50, 50, 51, 51, 57, 57, 71, 71, 72, 72, 77, 77, 91, 91, 101, 101, 116, 116, 132, 132, 136, 136, 154, 154, 163, 163, 165, 165, 168, 168, 168, 168, 195, 195, 196, 196, 201, 201, 224, 224, 227, 227, 233, 233, 233, 233, 288, 288, 301, 301, 337, 337, 341, 341, 353, 353, 354, 354, 503, 503, 508, 508, 514, 514, 514, 514, 516, 516, 519, 519, 522, 522, 529, 529, 529, 529, 532, 532, 550, 550, 555, 555, 653, 653, 656, 656, 660, 660, 661, 661, 993, 993, 995, 995, 1003, 1003, 1003, 1003, 1477, 1477, 1482, 1482, 1494, 1494, 1494, 1494, 2262, 2262, 2281, 2281, 2286, 2286, 2318, 2318, 2326, 2326, 2336, 2336, 2351, 2351, 2354, 2354], "q = (1/2, 0, 0)": [-2, -2, 21, 21, 27, 27, 35, 35, 42, 42, 50, 50, 51, 51, 54, 54, 64, 64, 70, 70, 84, 84, 89, 89, 102, 102, 106, 106, 134, 134, 144, 144, 151, 151, 160, 160, 165, 165, 169, 169, 170, 170, 177, 177, 188, 188, 196, 196, 225, 225, 229, 229, 263, 263, 268, 268, 280, 280, 282, 282, 338, 338, 341, 341, 342, 342, 343, 343, 501, 501, 504, 504, 515, 515, 515, 515, 516, 516, 516, 516, 526, 526, 528, 528, 529, 529, 530, 530, 553, 553, 554, 554, 655, 655, 657, 657, 660, 660, 662, 662, 997, 997, 999, 999, 1000, 1000, 1001, 1001, 1475, 1475, 1476, 1476, 1497, 1497, 1498, 1498, 2257, 2257, 2258, 2258, 2295, 2295, 2321, 2321, 2328, 2328, 2345, 2345, 2348, 2348, 2360, 2360], "q = (1/2, 0, 1/2)": [9, 9, 17, 17, 33, 33, 37, 37, 40, 40, 46, 46, 48, 48, 55, 55, 64, 64, 70, 70, 80, 80, 93, 93, 100, 100, 109, 109, 141, 141, 144, 144, 149, 149, 151, 151, 167, 167, 169, 169, 170, 170, 178, 178, 191, 191, 195, 195, 224, 224, 230, 230, 264, 264, 266, 266, 280, 280, 282, 282, 340, 340, 340, 340, 342, 342, 343, 343, 501, 501, 504, 504, 515, 515, 515, 515, 516, 516, 516, 516, 526, 526, 528, 528, 528, 528, 530, 530, 553, 553, 554, 554, 655, 655, 657, 657, 661, 661, 662, 662, 997, 997, 999, 999, 1000, 1000, 1001, 1001, 1476, 1476, 1476, 1476, 1498, 1498, 1498, 1498, 2258, 2258, 2258, 2258, 2303, 2303, 2309, 2309, 2333, 2333, 2342, 2342, 2351, 2351, 2355, 2355], "q = (1/2, 1/2, 0)": [28, 28, 28, 28, 39, 39, 39, 39, 43, 43, 43, 43, 61, 61, 61, 61, 71, 71, 71, 71, 93, 93, 93, 93, 129, 129, 129, 129, 149, 149, 149, 149, 158, 158, 158, 158, 169, 169, 169, 169, 175, 175, 175, 175, 200, 200, 200, 200, 210, 210, 210, 210, 262, 262, 262, 262, 293, 293, 293, 293, 333, 333, 333, 333, 339, 339, 339, 339, 504, 504, 504, 504, 515, 515, 515, 515, 517, 517, 517, 517, 527, 527, 527, 527, 530, 530, 530, 530, 552, 552, 552, 552, 655, 655, 655, 655, 660, 660, 660, 660, 994, 994, 994, 994, 998, 998, 998, 998, 1479, 1479, 1479, 1479, 1497, 1497, 1497, 1497, 2260, 2260, 2260, 2260, 2320, 2320, 2320, 2320, 2337, 2337, 2337, 2337, 2352, 2352, 2352, 2352], "q = (1/2, 1/2, 1/2)": [30, 30, 30, 30, 35, 35, 35, 35, 44, 44, 44, 44, 60, 60, 60, 60, 70, 70, 70, 70, 94, 94, 94, 94, 133, 133, 133, 133, 147, 147, 147, 147, 159, 159, 159, 159, 163, 163, 163, 163, 179, 179, 179, 179, 199, 199, 199, 199, 210, 210, 210, 210, 262, 262, 262, 262, 293, 293, 293, 293, 333, 333, 333, 333, 339, 339, 339, 339, 504, 504, 504, 504, 515, 515, 515, 515, 517, 517, 517, 517, 527, 527, 527, 527, 530, 530, 530, 530, 552, 552, 552, 552, 655, 655, 655, 655, 660, 660, 660, 660, 994, 994, 994, 994, 998, 998, 998, 998, 1479, 1479, 1479, 1479, 1497, 1497, 1497, 1497, 2260, 2260, 2260, 2260, 2321, 2321, 2321, 2321, 2336, 2336, 2336, 2336, 2351, 2351, 2351, 2351]}, "dispersion_cm-1": {"(ζ, 0, 0)": {"ζ = 0": [-18, -15, -14, 0, 0, 0, 19, 26, 33, 38, 43, 44, 51, 51, 52, 57, 60, "…", 2346, 2350, 2353, 2353, 2369], "ζ = 1/4": [-12, -11, 5, 9, 15, 28, 32, 39, 41, 42, 43, 45, 51, 52, 53, "…", 2347, 2350, 2352, 2355, 2366], "ζ = 1/2": [-2, -2, 21, 21, 27, 27, 35, 35, 42, 42, 50, 50, 51, 51, 54, 54, 64, 64, 70, 70, 84, 84, 89, 89, 102, 102, 106, 106, 134, 134, "…", 2321, 2321, 2328, 2328, 2345, 2345, 2349, 2349, 2360, 2360]}, "(0, ζ, 0)": {"ζ = 0": [-18, -15, -14, 0, 0, 0, 19, 26, 33, 38, 43, 45, 51, 51, 52, 57, 60, "…", 2346, 2350, 2353, 2353, 2356], "ζ = 1/4*": [-14, 5, 11, 12, 16, 25, 27, 41, 43, 43, 46, 47, 50, 55, 60, "…", 2342, 2350, 2352, 2354, 2355], "ζ = 1/2": [-5, -5, 16, 16, 17, 17, 36, 36, 40, 40, 50, 50, 51, 51, 57, 57, 71, 71, 72, 72, 77, 77, 91, 91, 101, 101, 116, 116, 132, 132, "…", 2318, 2318, 2326, 2326, 2336, 2336, 2351, 2351, 2354, 2354]}, "(0, 0, ζ)": {"ζ = 0": [-18, -15, -14, 0, 0, 0, 19, 26, 33, 38, 43, 44, 51, 51, 52, 57, 60, "…", 2332, 2346, 2350, 2356, 2359], "ζ = 1/4*": [-15, -15, -9, 1, 5, 13, 21, 31, 34, 40, 42, 44, 49, 50, 51, "…", 2332, 2347, 2349, 2356, 2359], "ζ = 1/2": [-14, -14, 5, 5, 8, 8, 32, 32, 42, 42, 42, 42, 44, 44, 53, 53, 59, 59, 72, 72, 76, 76, 79, 79, 90, 90, 104, 104, 111, 111, "…", 2289, 2289, 2328, 2328, 2330, 2330, 2348, 2348, 2357, 2357]}}, "density_of_states": {"bin_width_cm-1": 200, "percent_of_modes": [34, 17, 18, 6, 4, 2, 0, 6, 0, 0, 0, 12], "percent_imaginary": 0.4}, "mean_frequency_cm-1": null, "zero_point_energy_meV_per_atom": null, "vibrational_entropy_J_per_K_mol_atoms": null, "isochoric_heat_capacity_J_per_K_mol_atoms": null}, "structure": {"cell": {"a": 7.66, "b": 7.6, "c": 11.33}, "sites": [["Zn", "4c", 0.2162, 0.25, 0.1558], ["C", "4c", 0.0641, 0.25, 0.478], ["C", "4c", 0.3625, 0.25, 0.4724], ["C", "8d", 0.2259, 0.1007, 0.7755], ["N", "4c", 0.004, 0.25, 0.0649], ["N", "4c", 0.1613, 0.25, 0.8039], ["N", "4c", 0.2154, 0.25, 0.5259], ["N", "4c", 0.4187, 0.25, 0.0525], ["N", "8d", 0.226, 0.0425, 0.2569]], "relaxed_in": "r²SCAN+rVV10", "starting_structure": "a measured one from the Crystallography Open Database"}, "ground_state": {"method": "r²SCAN+rVV10", "program": "our DFT code", "energy_above_hull_meV_per_atom": 293, "magnetic_order": "none"}, "notes_on_the_results": {"notes": ["The force constants are from frozen waves at 8 distinct wavevectors, on a superlattice that is at least 15 Å across. One more wave was calculated, where the interpolation was imaginary. 3 further waves were calculated apart, and the interpolation doesn't use them.", "It isn't settled whether any mode is imaginary. The lowest calculated mode is 18i cm⁻¹ at Γ. That mode's stiffness is within the calculation's noise of zero. It has 61% of its kinetic energy on N and 30% on C, and moves the atoms mostly along b. N moves furthest.", "The sums over the modes don't count as values, since they need every mode to be real, which is in doubt. With every imaginary mode, which is 0.4% of all, taken as a real one of the same size, the sums over the zone give a mean frequency of 648 cm⁻¹, a zero-point energy of 120.5 meV per atom, and at 298 K an entropy of 22.1 and a heat capacity of 15.8 J/(K·mol of atoms). The lowest gap in the spectrum runs from 268 to 280 cm⁻¹.", "The dispersion's lines are in the reciprocal axes of the conventional cell, and run from Γ up to the wave that doubles the primitive cell. A point with * is interpolated, which is least sure for the lowest branches, and can make a real mode imaginary. At ζ = 0 the longitudinal modes have their shift for that direction. Here the interpolation may well make the lowest modes too soft. Only the lowest and the highest modes are listed, and … stands for the rest."]}, "run_times": {"this_property": ["Our DFT code, r²SCAN+rVV10 single point, 286 runs: from 8 s (44 atoms, 24 k-points) to 92 s (176 atoms, 6 k-points) on 16 vCPUs (AMD EPYC), summing to 3.0 h.", "Our DFT code, r²SCAN+rVV10 single point (44 atoms, 16 k-points): 23 s on 4 vCPUs (AMD EPYC).", "Our DFT code, r²SCAN DFPT permittivity and Born charges with their ground state (44 atoms, 18 k-points, further k-points of its own for the field's response): 18 s on 16 vCPUs (AMD EPYC).", "phonopy, phonon spectrum and thermal properties from given force constants (44 atoms): 27 s on 4 vCPUs (Intel Xeon).", "phonopy, phonon density of states from given force constants (44 atoms): 3 s on 4 vCPUs (AMD EPYC).", "phonopy, phonon dispersion from given force constants (44 atoms): 2 s on 4 vCPUs (AMD EPYC).", "Together these used 48 vCPU-hours."]}}